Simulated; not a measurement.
{"formula": "SnTcF6", "space_group": "R-3", "property": "band gap", "method": {"name": "HSE06, without phonons or spin–orbit coupling", "program": "dft", "known_error": "In our one test on a magnet of a 4d or 5d metal HSE06's gap was about 2 eV wider than the measured one, and in 44 magnetic insulators of 3d metals it missed by 0.7 eV on average."}, "notes": ["Whether the gap is direct is judged in the zone of the magnetic cell, which is twice as large as the crystal's primitive cell and folds its bands.", "Excitations within a partly filled d shell can absorb light far below this gap.", "Spin–orbit coupling, which is left out, may change this gap.", "The remaining notes are on the crystal's structure and ground state.", "r²SCAN can choose the wrong magnetic order, or give one to a crystal that really has none."], "values": {"band_gap_eV": 3.74, "gap_type": "indirect, but nearly direct", "least_direct_gap_eV": 3.76, "band_gap_with_spin_orbit_eV": null}, "structure": {"cell": {"a": 5.382, "c": 15.474}, "sites": [["Sn", "3a", 0, 0, 0], ["Tc", "3b", 0, 0, 0.5], ["F", "18f", 0.0002, 0.2928, 0.4262]], "relaxed_in": "r²SCAN", "starting_structure": "a guess, made by putting other elements into another crystal's structure, and relaxing or resizing it with learned potentials"}, "ground_state": {"method": "r²SCAN", "program": "dft", "energy_above_hull_meV_per_atom": 1, "band_gap_eV": 2.47, "band_gap_with_spin_orbit_eV": 2.42, "magnetic_order": "antiferromagnetic"}, "notes_on_the_results": {"notes": ["HSE06 with spin–orbit coupling isn't set up here for magnets. The change that the coupling makes in r²SCAN would leave a gap of 3.69 eV, but what it does to this partly filled shell there needn't hold in HSE06."]}, "run_times": {"this_property": ["HSE06 single point (16 atoms, 32 k-points, spin-polarised): 12 s on 16 vCPUs (AMD EPYC)."]}}